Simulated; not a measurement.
{"formula": "SrCoGa4", "space_group": "Pmma", "property": "optical response and colour of a metal", "method": {"name": "r²SCAN", "program": "dft", "known_error": "In our tests on 21 metals, its reflectance near 633 nm missed the measured one by 4 percentage points in the median, but by 19 to 28 in copper, TiN and AuAl₂, and in an earlier test by 38 in VN."}, "notes": ["The spectrum is that of independent particles, without local fields or spin–orbit coupling. The free electrons' damping isn't calculated, but taken as 0.1 eV. The transitions between bands are smeared by 0.1 eV, and their lifetimes, which would smooth peaks and dips, are left out.", "A reflectance is a flat surface's at normal incidence, and the colour is that of its mirror reflection in daylight. They and ε are means over polarisations. The film is free-standing and has that mean ε, and the sunlight is AM1.5G. The sphere is far smaller than the wavelength, and a value for a range is a mean over photon energy.", "The lowest plasmon is taken as the first energy at which ε₁ rises through zero with an ε₂ under 2, or under 5 if that zero is sharp. The strongest peak of energy loss can lie far higher. Over 8 eV ε₁ often grazes zero, so the plasmon can be many eV wide, and another zero could have counted. Its energy hasn't been tested against measurement.", "The remaining notes are on the crystal's structure and ground state.", "r²SCAN puts the magnetic metals Cr, Fe and Co too low in energy beside many of their compounds, so one that has been made can seem unstable, most of all where that element is among its competing phases."], "values": {"unscreened_plasma_energy_of_free_electrons_eV": 3.74, "least_unscreened_plasma_energy_over_polarisations_eV": 3.2, "polarisation_of_plasmon_and_onset": "along b", "lowest_plasmon_eV": 13.65, "interband_onset_eV": null, "reflectance_percent": {"450 nm": 56, "550 nm": 56, "633 nm": 56, "650 nm": 55}, "permittivity_at_633_nm": {"ε1": 4.2, "ε2": 26}, "interband_ε2": {"0.5 eV": 27, "0.75 eV": 20, "1 eV": 20, "1.25 eV": 29, "1.5 eV": 34, "2 eV": 26, "3 eV": 16, "5 eV": 8.4}, "colour_CIELAB": {"L*": 80, "a*": 0, "b*": 0, "C*": 1}, "sunlight_absorbed_by_an_opaque_piece_percent": 44, "daylight_through_a_10_nm_film_percent": 18, "width_of_hyperbolic_range_eV": 0.0, "absorption_of_a_small_sphere_in_water_um2_per_um3": {"400 to 700 nm": 13, "700 to 1350 nm": 4.0}, "mean_interband_ε2_from_800_to_2500_nm": 25}, "structure": {"cell": {"a": 7.693, "b": 3.963, "c": 7.251}, "sites": [["Sr", "2e", 0.25, 0, 0.396], ["Co", "2e", 0.25, 0, 0.8306], ["Ga", "2a", 0, 0, 0], ["Ga", "2f", 0.25, 0.5, 0.0557], ["Ga", "4j", 0.0733, 0.5, 0.7216]], "relaxed_in": "r²SCAN", "starting_structure": "a calculated one from the Alexandria database"}, "ground_state": {"method": "r²SCAN", "program": "dft", "energy_above_hull_meV_per_atom": 59, "magnetic_order": "none"}, "notes_on_the_results": {"notes": ["The free electrons' plasma energy is 3.74 eV (3.8 along a, 4.2 along b and 3.2 along c). The plasmon is given for light polarised along b, where the crystal conducts best. That polarisation's ε₁ first rises through zero at 0.88 eV, but with an ε₂ of 15 that is too damped to count as a plasmon. The lowest zero that is sharp, or has little loss, is the plasmon at 13.65 eV.", "Up to 8 eV, the mean ε₂ of the transitions between bands has a local peak of 36 at 1.4 eV. For light polarised along b, the ε₂ of the transitions between bands is already over 1 at 0.3 eV, the lowest energy that is looked at, so no onset is given. A clear window, in which it stays under 1 just above the plasmon, is looked for only where the plasmon lies under 5 eV.", "At 633 nm, by axis, ε is 4.7 + 33i along a, 9.5 + 21i along b and −1.8 + 24i along c. Depending on the polarisation, it reflects 60% along a, 50% along b and 58% along c, a contrast of 10 points.", "The absorption of a small sphere of it in water has no strong, clear peak between 0.5 and 5 eV, but rises to 63 μm² per μm³ by 5 eV. The sphere's plasmon needs ε₁ near −3.5 and a small ε₂.", "From 1.54 eV to 2.84 eV, ε₁ is negative for one polarisation and positive for another, and that is the widest of several such stretches. But to count as hyperbolic it has to be larger in size than ε₂ in both, and no such range is 0.05 eV wide. Within that stretch it comes nearest at 1.72 eV, where ε is 6.2 + 29i along a, 11 + 21i along b and −6.2 + 30i along c."]}, "run_times": {"this_property": ["r²SCAN single point with independent-particle optics (12 atoms, 270 k-points, 135-point k-mesh for the optics, 165 bands, k·p interpolation between the k-points): 2.1 min on 4 vCPUs (AMD EPYC)."]}}